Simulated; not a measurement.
{"step": "Ru(CH2C(CH)CH2)(C6H6)* → Ru(C6H6)* + CH2C(CH)CH2*", "abbreviations": {"C6H6": "benzene, C6H6"}, "face": "Ru(0001)", "about": "Part of a network of reactions for the thermal atomic layer deposition of Ru on itself. The slab was cut from the crystal at rev-vdW-DF2's lattice (a = 2.711, c = 4.276 Å), and is 6.4 Å thick, with its lowest 50% of atoms held. In rev-vdW-DF2's tests of this slab with Cl, CO and an adatom, a finer k-mesh than the energies' moved an energy of adsorption by up to 0.01 eV (0.5%), a wider cell (where the site was the same) by 0.01 eV (0.6%), and more held layers by 0.07 eV (3.3%), where the percentages are of those energies' mean size.", "method": "Plane-wave PAW DFT in our DFT code. rev-vdW-DF2 made the structures and vibrations, from starts that learned potentials proposed, and r²SCAN+rVV10, optB88-vdW and RPBE are single points on those structures. optB88-vdW is close kin to rev-vdW-DF2, so their agreement shows little, and RPBE has no dispersion, so it binds large fragments too weakly. A star marks what is adsorbed. Each fragment is alone in its cell on a clean face, where a film that grows is crowded and rough. Energies are electronic, with no zero-point energy unless they say so. The slab is Ru100, with its lowest 50 atoms held, in a cell of 1.59 nm² by 25 Å, with a dipole correction. Its k-mesh is 2×2 shifted for structures and 3×3 shifted for energies, which are extrapolated from a Gaussian smearing of 0.2 eV. Each energy had a search for lower electronic states. rev-vdW-DF2's also tested for a magnet, and the other methods have spin only where it found one. Wavenumbers are with the slab held still, so by the reduced mass the stretch of a bond to one of its atoms is too low, by up to about half where that atom is much the lighter. Reactants and products are each at their lowest found, and apart, from runs that aren't among those timed here. Atoms count as bonded within 1.22 times the sum of their covalent radii plus 0.1 Å, and hollows of different stacking aren't told apart.", "search": "The learned potential PET-MAD began 32 scans, and refined the lowest, which it also tried at 24 other places. Another learned potential climbed from 32 copies of the lowest tops. DFT tried 2 of the lowest paths, and a lower one may exist. Moves between sites and conformers are taken to be faster than the step. One calculator jumped between all these structures, which is the likely cause of any warning on its trajectory's energy.", "known_errors": ["Against 15 barriers of small molecules on Ru, Rh, Ir and NiAl, derived from measurements (three are those of functionals that match molecular beams, one of them RPBE), the mean absolute error was 0.41 eV (46% of the mean size) in rev-vdW-DF2, 0.50 (55%) in r²SCAN+rVV10, 0.35 (39%) in optB88-vdW and 0.16 (18%) in RPBE. On average rev-vdW-DF2 put the 7 from the gas 0.56 eV (77%) too low, the 5 splittings on the surface 0.29 eV (31%) too low and the 3 recombinations 0.28 eV (22%) too high. In rev-vdW-DF2, 29 differences between them of over 0.2 eV (0.87 on average) were 58% off, and 86% had the right sign. So rev-vdW-DF2 missed our pass mark (0.2 eV and 25%, with differences under 50% off and 85% right in sign). RPBE met it. Trends between faces are barely tested. No measured case had a halogen, a precursor or a large ligand, or was on Mo or a silicide.", "In all 26 whole reactions that were checked against tabulated enthalpies (of metal halides, carbonyls and RuO₄), all four methods put the way from the gaseous precursor to the film too far uphill, by a mean 1.6 to 1.9 eV a molecule (47% to 57% of the mean size). Their spread doesn't show this error, and how it's shared among the steps is unknown.", "A random 162 steps were searched again on PET-MAD alone, about three times as hard and from another seed. In rev-vdW-DF2 its top was over 0.1 eV lower (about 14% of a typical barrier) in 24, and that much higher in 11. Only 10 of the lower ones were converged saddles that lead to the products, and those were at most 0.5 eV lower.", "As a test of the program alone, VASP made r²SCAN+rVV10 single points on the same structures for 1099 steps of smaller fragments without spin. Its barriers differed from our DFT code's by a mean 0.004 eV (0.6% of their mean size), and by at most 0.03."], "outcome": "The top is a saddle that was converged on DFT's forces, with a negative curvature along its mode. DFT relaxations from its two sides gave the structures before and after it. Those could stop at 0.05 eV/Å, so either may be a shelf and no true minimum.", "top_above_the_reactants_eV": {"rev-vdW-DF2": 0.33, "r²SCAN+rVV10": 0.32, "optB88-vdW": 0.33, "RPBE": 0.29, "range": "0.04 eV, 13% of their mean size (0.01 eV without RPBE)"}, "reaction_energy_eV": {"rev-vdW-DF2": 0.04, "r²SCAN+rVV10": -0.04, "optB88-vdW": 0.05, "RPBE": -0.12, "range": "0.17 eV, of values near zero (0.09 eV without RPBE)", "signs": "differ"}, "rates": {"about": "By transition-state theory, at kT/h over the highest in free energy of the top and the two sides, with no tunnelling, diffusion or count of equivalent paths. Where two fragments meet, a constant is per site, and is to be multiplied by both coverages. The adsorbate's atoms vibrate harmonically on a rigid slab, with imaginary modes and those under 50 cm⁻¹ raised to that, which understates the entropy of what is loosely bound.", "°C": [200, 300, 400], "forward": {"rev-vdW-DF2_zero_point_change_to_the_top_eV": -0.03, "rev-vdW-DF2_prefactor_over_the_top_at_300_°C_per_s": "6.1e+12", "log10_rate_constant_per_s": {"rev-vdW-DF2": [9.6, 10.2, 10.6], "r²SCAN+rVV10": [9.6, 10.2, 10.6], "optB88-vdW": [9.6, 10.2, 10.6], "RPBE": [10.0, 10.5, 10.9], "range": [0.4, 0.3, 0.3], "range_without_RPBE": [0.0, 0.0, 0.0]}}, "backward": {"rev-vdW-DF2_zero_point_change_to_the_top_eV": 0.0, "rev-vdW-DF2_prefactor_over_the_top_at_300_°C_per_s": "1.5e+12", "log10_rate_constant_per_s": {"rev-vdW-DF2": [9.1, 9.6, 10.0], "r²SCAN+rVV10": [8.3, 9.0, 9.5], "optB88-vdW": [9.2, 9.7, 10.1], "RPBE": [7.8, 8.6, 9.1], "range": [1.4, 1.1, 1.0], "range_without_RPBE": [0.9, 0.7, 0.6]}}}, "in_rev-vdW-DF2": {"apart": {"Ru(CH2C(CH)CH2)(C6H6)*": "Ru to 3 Ru; C to 2 Ru; C to 1 Ru (×3)", "Ru(C6H6)*": "Ru to 3 Ru", "CH2C(CH)CH2*": "C to 3 Ru; C to 1 Ru (×3)"}, "along_the_path": {"before": {"eV_against_the_top_on_the_structures_mesh": -0.31, "parting_Ru1–C14_Å": 2.11, "bonded": "Ru to 3 Ru; C to 2 Ru; C to 1 Ru (×3)"}, "top": {"eV_against_the_top_on_the_structures_mesh": 0.0, "parting_Ru1–C14_Å": 2.75, "bonded": "Ru to 3 Ru; C to 3 Ru; C to 1 Ru (×3)"}, "after": {"eV_against_the_top_on_the_structures_mesh": -0.07, "parting_Ru1–C14_Å": 3.28, "bonded": "Ru to 4 Ru; C to 3 Ru; C to 1 Ru (×3)"}}, "at_the_top": {"bonds_to_the_slab_Å": {"Ru1–Ru(s)": [2.52, 2.53, 2.69], "C14–Ru(s)": [2.01, 2.29, 2.33], "C16–Ru(s)": [2.19], "C17–Ru(s)": [2.24], "C20–Ru(s)": [2.19]}, "own_bonds_Å": {"Ru1–C2": 2.23, "Ru1–C4": 2.28, "C2–C4": 1.42, "Ru1–C6": 2.29, "C4–C6": 1.42, "Ru1–C8": 2.3, "C6–C8": 1.42, "Ru1–C10": 2.25, "C8–C10": 1.42, "Ru1–C12": 2.23, "C2–C12": 1.43, "C10–C12": 1.42, "C14–C16": 1.47, "C16–C17": 1.43, "C16–C20": 1.47}, "bader_charge_e": -0.38, "bader_charges_e": {"Ru1": 0.34, "C2": -0.07, "C4": -0.07, "C6": -0.07, "C8": -0.07, "C10": -0.07, "C12": -0.08, "C14": -0.41, "C16": -0.06, "C17": -0.15, "C20": -0.16}, "work_function_eV": {"clean": 5.29, "with_it": 4.26}, "d_band_centre_of_the_bonded_atoms_when_clean_eV": -1.46, "largest_move_of_a_slab_atom_Å": 0.15, "wavenumbers_cm-1": "74i 45 52 71 82 104 129 151 203 259 285 302 308 356 384 386 395 445 575 580 584 598 600 645 718 742 766 829 840 854 870 906 907 924 936 959 963 984 993 996 1000 1096 1124 1129 1132 1257 1289 1315 1367 1393 1422 1423 1424 1478 1482 2553 2966 3007 3036 3069 3087 3088 3092 3095 3102 3107", "structure_Å": "Ru1 0.00 0.00 2.03; C2 0.18 1.68 3.48; H3 0.05 2.74 3.25; C4 -0.93 0.91 3.90; H5 -1.92 1.36 3.99; C6 -0.77 -0.48 4.13; H7 -1.63 -1.09 4.40; C8 0.50 -1.09 3.99; H9 0.62 -2.17 4.13; C10 1.61 -0.32 3.56; H11 2.58 -0.79 3.39; C12 1.46 1.08 3.33; H13 2.31 1.68 2.99; C14 -1.59 -2.20 1.54; H15 -0.78 -2.86 1.99; C16 -2.92 -2.41 2.12; C17 -3.30 -3.77 2.31; H18 -2.53 -4.50 2.61; H19 -4.31 -3.99 2.68; C20 -3.88 -1.29 2.18; H21 -4.81 -1.54 2.71; H22 -3.45 -0.35 2.53; Ru(s) -1.56 -0.87 0.02; Ru(s) 1.24 -0.99 0.05; Ru(s) -0.24 1.49 0.02; Ru(s) -2.98 -3.34 0.13; Ru(s) -0.22 -3.32 0.03; Ru(s) -4.29 -0.95 0.06"}}, "notes": ["Whatever has over nine atoms other than H is in a wider cell than the rest. Each energy is taken against its own cell's clean slab."], "run_times": ["a search for a fragment's poses with the learned potential PET-MAD (122 atoms): 1,269 s on 16 vCPUs (AMD EPYC).", "a search for a step's saddles with the learned potential PET-MAD (122 atoms): 1,656 s on 16 vCPUs (AMD EPYC).", "rev-vdW-DF2 search for a saddle and its ends in our DFT code, with the learned potential PET-MAD choosing the steps (122 atoms): 2,389 s on 16 vCPUs (AMD EPYC).", "rev-vdW-DF2 relaxation of a slab in our DFT code (100 atoms): 82 s on 16 vCPUs (AMD EPYC).", "rev-vdW-DF2 single point on a slab in our DFT code, with a search for lower electronic states, 3 runs (100 to 122 atoms): 47 to 866 s each on 16 vCPUs (AMD EPYC).", "r²SCAN+rVV10 single point on a slab in our DFT code, with a search for lower electronic states, 2 runs (100 to 122 atoms): 266 to 500 s each on 16 vCPUs (AMD EPYC).", "optB88-vdW single point on a slab in our DFT code, with a search for lower electronic states, 2 runs (100 to 122 atoms): 78 to 118 s each on 16 vCPUs (AMD EPYC).", "RPBE single point on a slab in our DFT code, with a search for lower electronic states, 2 runs (100 to 122 atoms): 54 to 142 s each on 16 vCPUs (AMD EPYC).", "searches for saddles and their ends with a learned potential, and not DFT (122 atoms): 29 s on one shared H100.", "rev-vdW-DF2 force constants of an adsorbate by finite differences in our DFT code, 4 runs (122 atoms): 1,479 to 2,159 s each on 16 vCPUs (AMD EPYC)."]}